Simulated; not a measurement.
{"formula": "C4H8N2O", "space_group": "P2_1/c", "property": "effective masses", "method": {"name": "r²SCAN+rVV10 without spin–orbit coupling or phonons, as the bare bands' conductivity masses, averaged over each edge's carriers at 300 K", "program": "The DFT code and BoltzTraP2 26.3.1"}, "notes": ["A carrier's mass is the harmonic mean over directions.", "The distance to the next band is the least at one k-point, among the states within 0.1 eV of the edge.", "The remaining notes are on the crystal's structure and ground state.", "In a crystal of molecules, the gap in r²SCAN+rVV10 was typically 35 to 45% narrower than by G₀W₀ in our tests."], "caution": "Some of these results are doubtful; see the notes after them.", "structure": {"cell": {"a": 7.075, "b": 9.288, "c": 7.775, "beta": 115.52}, "sites": [["C", "4e", 0.1989, 0.0197, 0.2523], ["C", "4e", 0.2381, 0.6121, 0.0432], ["C", "4e", 0.287, 0.1361, 0.5717], ["C", "4e", 0.2957, 0.0751, 0.7593], ["H", "4e", 0.065, 0.088, 0.1673], ["H", "4e", 0.1721, 0.2227, 0.5146], ["H", "4e", 0.1745, 0.5883, 0.6916], ["H", "4e", 0.1578, 0.1078, 0.7789], ["H", "4e", 0.339, 0.0652, 0.2463], ["H", "4e", 0.2616, 0.6515, 0.3119], ["H", "4e", 0.4397, 0.1767, 0.5889], ["H", "4e", 0.4362, 0.1107, 0.882], ["O", "4e", 0.204, 0.7352, 0.9743], ["N", "4e", 0.2247, 0.0119, 0.4461], ["N", "4e", 0.2974, 0.58, 0.2306]], "relaxed_in": "r²SCAN+rVV10", "starting_structure": "a measured one from the Crystallography Open Database"}, "values": {"electron_mass_mₑ": 3.0, "electron_masses_by_direction_mₑ": {"at 17° from the normal to the bc plane": 2.5, "at 17° from c": 2.7, "along b": 4.0}, "electron_density_of_states_mass_mₑ": 3.8, "effective_density_of_conduction_states_at_300_K_per_cm3": 1.9e+20, "conduction_bottom_at": "Γ", "distance_to_the_next_conduction_band_eV": 0.0, "hole_mass_mₑ": 5.1, "hole_masses_by_direction_mₑ": {"along b": 3.9, "at 10° from a": 4.2, "at 10° from the normal to the ab plane": 10}, "hole_density_of_states_mass_mₑ": 5.0, "effective_density_of_valence_states_at_300_K_per_cm3": 2.8e+20, "valence_top_at": "Γ", "distance_to_the_next_valence_band_eV": 0.0}, "ground_state": {"method": "r²SCAN+rVV10", "program": "dft", "energy_above_hull_meV_per_atom": 118, "magnetic_order": "none"}, "notes_on_the_results": {"notes": ["The remaining notes are on the crystal's structure and ground state.", "Its volume ends 8% smaller and its cell's a ends 7% shorter than in the measured structure from which it began. The calculation leaves out thermal and zero-point expansion.", "Another structure of this formula, a measured one (COD 2218069) in space group Pnma, made of separate C₄H₈ON₂ molecules whose atoms are bonded differently, lies 32 meV per atom below the crystal."], "on_the_method": {"known_error": "We have no test on crystals of molecules or on bands as narrow as its holes', whose masses depend strongly on the functional, and whose real carriers often hop as small polarons."}}, "run_times": {"this_property": ["r²SCAN+rVV10 single point with band energies, 5 runs (60 atoms, 24 k-points): from 28 s (bands at 44 k-points) to 1.8 min (bands at 320 k-points) on 16 vCPUs, summing to 6.1 min.", "BoltzTraP2, band interpolation and Boltzmann transport (60 atoms, 8 bands, 542 irreducible k-points): 5 s on 4 vCPUs (AMD EPYC).", "Together these used 98 vCPU-minutes."]}}